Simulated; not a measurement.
{"formula": "La7Mo7O30", "space_group": "R-3", "property": "surface energy and band edges", "of": {"face": "(1 1 -2 0)", "termination": "O, with O at 0.39 Å and La at 0.99 Å beneath it as cut"}, "method": {"name": "r²SCAN+U (U = 2.7 eV on Mo) on a slab, with HSE06 for the band edges that are marked so", "program": "dft", "known_error": "Magnets with a gap are untested, and on ten faces of other crystals ionisation energies were on average 0.8 eV too low in r²SCAN and 0.4 eV off in HSE06, and up to 1.7 and 1.1 too low. No slab in those tests had a U."}, "notes": ["The slab was started in the crystal's magnetic order, and no other was tried at the face.", "The moments are sizes, for each element's outermost atoms, however deep those lie. Each is within a sphere whose radius is about 0.4 of its atom's shortest bond, so a change in that bond at the face changes the value by that alone.", "The cut isn't flat, but goes round some atoms.", "The cut breaks 11.8 La–O (2.55 to 2.56 Å) bonds per nm², for the two new faces together.", "With a U, the d or f electrons at a face may have several states, and no other was sought.", "The slab is bare and stoichiometric. A learned potential (PET-OMat) chose its cut and starting positions, from which r²SCAN+U relaxed it, with its middle held. A reconstruction may have been missed.", "The remaining notes are on the crystal's structure and ground state.", "The gap in r²SCAN+U may be too narrow, but a U on Mo or W can also open a gap in a crystal that is really a metal.", "r²SCAN+U can choose the wrong magnetic order, or give one to a crystal that really has none."], "caution": "The crystal's structure or ground state is in some doubt; see the notes after the results.", "values": {"surface_energy_J_per_m2": 0.47, "ionisation_energy_eV": 5.11, "electron_affinity_eV": 4.04, "ionisation_energy_hse06_eV": 4.93, "electron_affinity_hse06_eV": 3.79, "gap_at_face_eV": 1.07, "tensile_surface_stress_averaged_over_directions_N_per_m": 1.0, "outer_atoms_move_out_from_slab_middle_A": {"O": -0.1}, "moment_within_spheres_of_topmost_atoms_μB": {"Mo": 0.01}, "their_moment_within_spheres_in_the_crystal_μB": {"Mo": 0.02}}, "structure": {"cell": {"a": 17.083, "c": 6.872}, "sites": [["La", "3a", 0, 0, 0], ["La", "18f", 0.0136, 0.2168, 0.3296], ["Mo", "3b", 0, 0, 0.5], ["Mo", "18f", 0.0088, 0.1964, 0.8291], ["O", "18f", 0.0373, 0.9279, 0.3048], ["O", "18f", 0.0421, 0.4224, 0.6622], ["O", "18f", 0.0522, 0.5936, 0.9738], ["O", "18f", 0.0558, 0.8832, 0.9595], ["O", "18f", 0.0951, 0.2391, 0.6396]], "relaxed_in": "r²SCAN+U (U = 2.7 eV on Mo)", "starting_structure": "a calculated one from the Materials Project", "slab": {"atoms": 132, "thickness_A": 25.6, "surface_cell": {"a": 6.87, "b": 10.13, "gamma": 76.9}}}, "ground_state": {"method": "r²SCAN+U", "program": "dft", "energy_above_hull_meV_per_atom": 1, "magnetic_order": "ferromagnetic", "kind_of_order_is_decided_in_this_method": false}, "notes_on_the_results": {"notes": ["The remaining notes are on the crystal's structure and ground state.", "The magnetic order is undecided, since the lowest states are too close to rank with confidence.", "The gap depends on the order: in r²SCAN+U and on the same k-points, another state, with opposed spins and no net moment, has a gap that is 0.07 eV wider."]}, "run_times": {"this_property": ["The learned potential PET-OMat, first guess at the structure, which DFT may not use (44 atoms): 10 s on 4 vCPUs (Intel Xeon).", "The learned potential PET-OMat, screening and relaxations of candidate slabs, 6 runs: from 9 s (at most 96 atoms) to 22 min (at most 200 atoms, 11 faces) on 16 vCPUs (AMD EPYC), summing to 40 min.", "r²SCAN+U relaxation in a fixed cell (88 atoms, 6 k-points, spin-polarised, cell with vacuum, 12 steps): 24 min on 16 vCPUs (AMD EPYC).", "r²SCAN+U relaxation in a fixed cell, 4 runs (spin-polarised, cell with vacuum): from 13 min (132 atoms, 6 k-points, 5 steps) to 2.1 h (176 atoms, 3 k-points, 22 steps) on 32 vCPUs, summing to 4.3 h.", "r²SCAN+U single point, 6 runs (spin-polarised): from 38 s (44 atoms, 18 k-points) to 7.5 min (132 atoms, 2 k-points, cell with vacuum) on 16 vCPUs (AMD EPYC), summing to 16 min.", "r²SCAN+U single point, 4 runs (spin-polarised, cell with vacuum): from 3.7 min (132 atoms, 6 k-points) to 24 min (220 atoms, 6 k-points) on 32 vCPUs, summing to 44 min.", "r²SCAN+U single point with band energies (132 atoms, 6 k-points, bands at 17 k-points, spin-polarised, cell with vacuum): 8.9 min on 32 vCPUs (AMD EPYC).", "r²SCAN+U single point with band energies (44 atoms, 3×3×3 k-mesh, bands at 1 k-point, spin-polarised): 33 s on 16 vCPUs (AMD EPYC).", "HSE06 single point with band energies (44 atoms, 3×3×3 k-mesh, bands at 1 k-point, spin-polarised): 6.7 min on 32 vCPUs (AMD EPYC).", "PBEsol+U single point (44 atoms, 5 k-points, spin-polarised): 27 s on 4 vCPUs (AMD EPYC).", "HSE06 single point (44 atoms, 3×3×3 k-mesh, spin-polarised): 14 min on 16 vCPUs (AMD EPYC).", "HSE06 single point, 2 runs (spin-polarised, cell with vacuum): 1.8 h (88 atoms, 4 k-points) and 4.1 h (132 atoms, 2 k-points) on 32 vCPUs.", "r²SCAN+U single point with band energies, out of memory (220 atoms, 6 k-points, bands at 17 k-points, spin-polarised, cell with vacuum): 22 min on 32 vCPUs (Intel Xeon).", "Together these used 396 vCPU-hours.", "These runs were for 3 cuts of its faces together."]}}